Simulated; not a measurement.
{"formula": "C16H13NO5S2Se", "space_group": "P2_1", "property": "electric field gradients and quadrupole couplings", "method": {"name": "r²SCAN+rVV10", "program": "dft", "known_error": "In our tests on 74 crystals, 83 quadrupole couplings of various elements lay typically 10% from the measured ones, and within 25% four times in five, though small ones can be far off."}, "notes": ["The gradients are for atoms at rest. Vzz is the tensor's principal value of largest size. A coupling is the size of eQVzz/h, for the isotope's tabulated quadrupole moment Q (Stone, IAEA, INDC(NDS)-0833, 2021). A site's number counts its element's sites in the structure's order.", "Our tests had no ²H, and no ¹⁴N in a molecule. Where water or a CH₃, NH₃ or NH₄ group turns, a measured coupling is an average, and can be far smaller.", "The remaining notes are on the crystal's structure and ground state.", "In a crystal of molecules, the gap in r²SCAN+rVV10 was typically 35 to 45% narrower than by G₀W₀ in our tests."], "caution": "Some of these results are doubtful; see the notes after them.", "values": {"sites": {"C1": {"Vzz_1e21_V_per_m2": 2.9, "asymmetry": 0.49}, "C2": {"Vzz_1e21_V_per_m2": 3.3, "asymmetry": 0.17}, "C3": {"Vzz_1e21_V_per_m2": 2.61, "asymmetry": 0.53}, "C4": {"Vzz_1e21_V_per_m2": 4.85, "asymmetry": 0.12}, "C5": {"Vzz_1e21_V_per_m2": 2.99, "asymmetry": 0.06}, "C6": {"Vzz_1e21_V_per_m2": -2.5, "asymmetry": 0.13}, "C7": {"Vzz_1e21_V_per_m2": -2.42, "asymmetry": 0.28}, "C8": {"Vzz_1e21_V_per_m2": -2.7, "asymmetry": 0.63}, "C9": {"Vzz_1e21_V_per_m2": 2.02, "asymmetry": 0.21}, "C10": {"Vzz_1e21_V_per_m2": -3.68, "asymmetry": 0.07}, "C11": {"Vzz_1e21_V_per_m2": 2.97, "asymmetry": 0.1}, "C12": {"Vzz_1e21_V_per_m2": -2.59, "asymmetry": 0.85}, "C13": {"Vzz_1e21_V_per_m2": 3.02, "asymmetry": 0.14}, "C14": {"Vzz_1e21_V_per_m2": -1.0, "asymmetry": 0.18}, "C15": {"Vzz_1e21_V_per_m2": -1.64, "asymmetry": 0.41}, "C16": {"Vzz_1e21_V_per_m2": 2.41, "asymmetry": 0.26}, "H1": {"Vzz_1e21_V_per_m2": 2.7, "asymmetry": 0.08, "isotope": "2H", "quadrupole_coupling_size_MHz": 0.186, "highest_NQR_line_MHz": 0.144}, "H2": {"Vzz_1e21_V_per_m2": 2.78, "asymmetry": 0.05, "isotope": "2H", "quadrupole_coupling_size_MHz": 0.192, "highest_NQR_line_MHz": 0.146}, "H3": {"Vzz_1e21_V_per_m2": 2.97, "asymmetry": 0.06, "isotope": "2H", "quadrupole_coupling_size_MHz": 0.206, "highest_NQR_line_MHz": 0.157}, "H4": {"Vzz_1e21_V_per_m2": 2.72, "asymmetry": 0.1, "isotope": "2H", "quadrupole_coupling_size_MHz": 0.188, "highest_NQR_line_MHz": 0.146}, "H5": {"Vzz_1e21_V_per_m2": 2.53, "asymmetry": 0.14, "isotope": "2H", "quadrupole_coupling_size_MHz": 0.174, "highest_NQR_line_MHz": 0.137}, "H6": {"Vzz_1e21_V_per_m2": 2.87, "asymmetry": 0.06, "isotope": "2H", "quadrupole_coupling_size_MHz": 0.198, "highest_NQR_line_MHz": 0.152}, "H7": {"Vzz_1e21_V_per_m2": 2.72, "asymmetry": 0.06, "isotope": "2H", "quadrupole_coupling_size_MHz": 0.188, "highest_NQR_line_MHz": 0.144}, "H8": {"Vzz_1e21_V_per_m2": 2.89, "asymmetry": 0.08, "isotope": "2H", "quadrupole_coupling_size_MHz": 0.2, "highest_NQR_line_MHz": 0.154}, "H9": {"Vzz_1e21_V_per_m2": 2.7, "asymmetry": 0.1, "isotope": "2H", "quadrupole_coupling_size_MHz": 0.187, "highest_NQR_line_MHz": 0.145}, "H10": {"Vzz_1e21_V_per_m2": 2.87, "asymmetry": 0.06, "isotope": "2H", "quadrupole_coupling_size_MHz": 0.198, "highest_NQR_line_MHz": 0.151}, "H11": {"Vzz_1e21_V_per_m2": 2.85, "asymmetry": 0.06, "isotope": "2H", "quadrupole_coupling_size_MHz": 0.197, "highest_NQR_line_MHz": 0.151}, "H12": {"Vzz_1e21_V_per_m2": 2.81, "asymmetry": 0.05, "isotope": "2H", "quadrupole_coupling_size_MHz": 0.194, "highest_NQR_line_MHz": 0.148}, "H13": {"Vzz_1e21_V_per_m2": 2.79, "asymmetry": 0.07, "isotope": "2H", "quadrupole_coupling_size_MHz": 0.193, "highest_NQR_line_MHz": 0.148}, "O1": {"Vzz_1e21_V_per_m2": 14.9, "asymmetry": 0.8, "isotope": "17O", "quadrupole_coupling_size_MHz": 9.23, "highest_NQR_line_MHz": 2.53}, "O2": {"Vzz_1e21_V_per_m2": 12.7, "asymmetry": 0.09, "isotope": "17O", "quadrupole_coupling_size_MHz": 7.85, "highest_NQR_line_MHz": 2.35}, "O3": {"Vzz_1e21_V_per_m2": 12.7, "asymmetry": 0.13, "isotope": "17O", "quadrupole_coupling_size_MHz": 7.89, "highest_NQR_line_MHz": 2.36}, "O4": {"Vzz_1e21_V_per_m2": 16.9, "asymmetry": 0.72, "isotope": "17O", "quadrupole_coupling_size_MHz": 10.4, "highest_NQR_line_MHz": 2.9}, "O5": {"Vzz_1e21_V_per_m2": 13.1, "asymmetry": 0.11, "isotope": "17O", "quadrupole_coupling_size_MHz": 8.14, "highest_NQR_line_MHz": 2.44}, "N": {"Vzz_1e21_V_per_m2": -4.71, "asymmetry": 0.08, "Vzz_axis": "at 90° to its shortest bond (to C)", "isotope": "14N", "quadrupole_coupling_size_MHz": 2.33, "highest_NQR_line_MHz": 1.8}, "Se": {"Vzz_1e21_V_per_m2": 40.8, "asymmetry": 0.83}, "S1": {"Vzz_1e21_V_per_m2": 5.47, "asymmetry": 0.22, "isotope": "33S", "quadrupole_coupling_size_MHz": 9.18, "highest_NQR_line_MHz": 4.63}, "S2": {"Vzz_1e21_V_per_m2": 19.0, "asymmetry": 0.77, "isotope": "33S", "quadrupole_coupling_size_MHz": 31.9, "highest_NQR_line_MHz": 17.4}}}, "structure": {"cell": {"a": 4.518, "b": 18.282, "c": 9.379, "beta": 94.14}, "sites": [["C", "2a", 0.0143, 0, 0.4852], ["C", "2a", 0.0885, 0.891, 0.345], ["C", "2a", 0.1276, 0.4123, 0.7592], ["C", "2a", 0.1348, 0.2599, 0.4125], ["C", "2a", 0.1593, 0.9344, 0.465], ["C", "2a", 0.1823, 0.0427, 0.9785], ["C", "2a", 0.2023, 0.5218, 0.6192], ["C", "2a", 0.2714, 0.4787, 0.7411], ["C", "2a", 0.3024, 0.3797, 0.2546], ["C", "2a", 0.3714, 0.3087, 0.2145], ["C", "2a", 0.3895, 0.4385, 0.1733], ["C", "2a", 0.3787, 0.9924, 0.0316], ["C", "2a", 0.393, 0.8557, 0.9887], ["C", "2a", 0.4208, 0.0778, 0.2172], ["C", "2a", 0.4645, 0.9274, 0.9509], ["C", "2a", 0.4717, 0.797, 0.9067], ["H", "2a", 0.0812, 0.7845, 0.6179], ["H", "2a", 0.0666, 0.0343, 0.5776], ["H", "2a", 0.0629, 0.0411, 0.875], ["H", "2a", 0.1053, 0.2063, 0.4598], ["H", "2a", 0.2343, 0.2292, 0.7657], ["H", "2a", 0.1812, 0.3779, 0.8509], ["H", "2a", 0.2033, 0.8396, 0.3325], ["H", "2a", 0.1822, 0.3901, 0.348], ["H", "2a", 0.2608, 0.2942, 0.4903], ["H", "2a", 0.2758, 0.8452, 0.0832], ["H", "2a", 0.3295, 0.9166, 0.5447], ["H", "2a", 0.3436, 0.4939, 0.2068], ["H", "2a", 0.4158, 0.7418, 0.9378], ["O", "2a", 0.044, 0.2381, 0.8129], ["O", "2a", 0.0906, 0.6341, 0.3416], ["O", "2a", 0.3001, 0.6471, 0.1102], ["O", "2a", 0.2971, 0.2485, 0.2887], ["O", "2a", 0.4514, 0.7303, 0.3025], ["N", "2a", 0.4907, 0.5123, 0.8328], ["Se", "2a", 0.1399, 0.1237, 0.0948], ["S", "2a", 0.2129, 0.6833, 0.2392], ["S", "2a", 0.4075, 0.6027, 0.622]], "relaxed_in": "r²SCAN+rVV10", "starting_structure": "a measured one from the Crystallography Open Database"}, "ground_state": {"method": "r²SCAN+rVV10", "program": "dft", "energy_above_hull_meV_per_atom": 249, "magnetic_order": "none"}, "notes_on_the_results": {"notes": ["Among the atoms of N, Vzz lies along 2 different directions.", "By Löwdin's projections, N's p orbital along the axis of Vzz holds 1.43 electrons, and the two across it 1.19 each on average. These counts move charge from anions to cations, so they compare only between sites with like neighbours, and to about 0.03 electron. In our tests such counts followed large changes of a gradient, but not always those of about 10%.", "Where the asymmetry is near 1, Vzz's sign and axis say little."]}, "run_times": {"this_property": ["r²SCAN+rVV10 single point with electric field gradients (76 atoms, 48 k-points): 29 s on 16 vCPUs (AMD EPYC).", "r²SCAN+rVV10 single point (76 atoms, 48 k-points): 67 s on 16 vCPUs (AMD EPYC).", "Together these used 26 vCPU-minutes."]}}